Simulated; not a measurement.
{"formula": "Hf2TiSe4", "space_group": "C2/m", "property": "Bader charges", "method": {"name": "r²SCAN, with Bader's analysis of the density", "program": "our DFT code", "known_error": "In our tests on over 100 crystals, our DFT code's and VASP's mean charges of an element differed by 0.01 e in the median, and by about 0.3 e at most, in perchlorates, where our DFT code's match a calculation with all the electrons."}, "notes": ["Sites are numbered by element in the order of the structure's list, and are given only where an element's atoms differ by 0.05 e or more.", "A Bader charge is not an oxidation state: in a salt it's usually smaller, and in an alloy it also counts how the atoms share the space.", "Our own script averages the atoms' charges, and gives any maximum of the density on a bond between two like atoms of a non-metal or metalloid to those atoms.", "Electrons between the atoms, as in an electride, count as an atom's unless the density has a maximum there.", "The values leave out spin–orbit coupling.", "The remaining notes are on the crystal's structure and ground state.", "Without a U, r²SCAN can turn an insulating sulfide or selenide with moments into a metal, as r²SCAN did GaV₄S₈ in our tests, though most such metals had no gap in HSE06 either.", "r²SCAN can give a metal moments that are too large, or that the real one lacks, and can choose the wrong order."], "values": {"mean_charges_e": {"Hf": 1.8, "Ti": 1.38, "Se": -1.24}, "charges_of_unlike_sites_e": {"Se1": -1.2, "Se2": -1.28}, "mean_basin_volumes_Å3": {"Hf": 14.0, "Ti": 11.6, "Se": 27.9}}, "structure": {"cell": {"a": 14.295, "b": 3.639, "c": 6.483, "beta": 116.48}, "sites": [["Hf", "4i", 0.2534, 0, 0.2751], ["Ti", "2a", 0, 0, 0], ["Se", "4i", 0.1152, 0, 0.4469], ["Se", "4i", 0.3727, 0, 0.0392]], "relaxed_in": "r²SCAN", "starting_structure": "a calculated one from the Alexandria database"}, "ground_state": {"method": "r²SCAN", "program": "our DFT code", "energy_above_hull_meV_per_atom": 24, "magnetic_order": "antiferromagnetic"}, "run_times": {"this_property": ["Our DFT code, r²SCAN single point with Bader charges (14 atoms, 384 k-points, spin-polarised): 3.0 min on 16 vCPUs (Intel Xeon)."]}}